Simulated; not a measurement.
{"formula": "Al2Si2O5(OH)4", "space_group": "Cc", "property": "one free layer's structure and bands, and the energy to peel it off the crystal", "method": {"name": "r²SCAN+rVV10", "program": "dft", "known_error": "In our tests its exfoliation energies lay within the wide scatter of measurements for three crystals and 35% under the one measurement for a fourth, the gaps of 11 monolayers were on average a fifth narrower than tunnelling spectra give on a substrate (which itself narrows them), and the ionisation energies of three dichalcogenides were within 0.15 eV of the usual values on a substrate, so that with the narrow gaps their affinities came out 0.4 to 0.6 eV too large, while wide-gap BN's ionisation energy was 1.5 eV too small."}, "notes": ["The layers touch through hydrogen atoms and may be held by hydrogen bonds, which hold none of the crystals in our tests.", "A layer's two faces differ, and the crystal's layers all point one way, so the free layer's energy includes that of the field across it, which the crystal lacks.", "The layer is polar, so its ionisation energies and affinities are for its lower face and then its upper one, by the heights in its structure.", "The layer's values leave out spin–orbit coupling.", "The shortest contact between the crystal's layers is H–O.", "The layer was relaxed with about 14 Å of vacuum between its images, keeping its symmetry, and wasn't tested for distortions or unstable vibrations. Its cell is converged to about 0.3% by its stress, with any steps made between relaxations in fixed cells.", "The space group and the ground state are the bulk crystal's, as are the sizes of the errors in the later notes, though their warnings about the method hold for the layer too.", "The remaining notes are on the crystal's structure and ground state.", "The gap in r²SCAN+rVV10 is typically 20 to 30% too narrow, by our tests."], "caution": "Some of these results are doubtful; see the notes after them.", "structure": {"free_layer": {"layer_group_in_its_standard_setting": "cm11", "cell": {"a": 5.112, "b": 5.113, "gamma": 119.99}, "columns": ["element", "x", "y", "height_Å"], "atoms": [["Al", 0.0236, 0.3299, 0.684], ["Al", 0.6937, 0.6701, 0.684], ["H", 0.139, 0.0, -0.785], ["H", 0.5335, 0.0, 1.713], ["H", 0.3563, 0.3734, 2.628], ["H", 0.9829, 0.6266, 2.628], ["Si", 0.3746, 0.6562, -2.005], ["Si", 0.7184, 0.3438, -2.005], ["O", 0.0437, 0.4372, -2.628], ["O", 0.6065, 0.5628, -2.628], ["O", 0.4704, 0.0, -2.37], ["O", 0.3589, 0.6123, -0.384], ["O", 0.7465, 0.3877, -0.384], ["O", 0.9727, 0.0, -0.338], ["O", 0.3586, 0.3706, 1.672], ["O", 0.988, 0.6294, 1.672], ["O", 0.7227, 0.0, 1.692]], "relaxed_in": "r²SCAN+rVV10"}, "bulk_crystal": {"cell": {"a": 8.837, "b": 5.125, "c": 14.429, "beta": 98.96}, "sites": [["Al", "4a", 0, 0.0771, 0], ["Al", "4a", 0.1638, 0.4172, 0.5001], ["H", "4a", 0.0525, 0.4032, 0.1331], ["H", "4a", 0.2616, 0.0188, 0.5859], ["H", "4a", 0.3701, 0.4247, 0.1318], ["H", "4a", 0.4054, 0.1765, 0.9193], ["Si", "4a", 0.1009, 0.2414, 0.8079], ["Si", "4a", 0.2717, 0.2716, 0.3091], ["O", "4a", 0.0014, 0.2311, 0.4253], ["O", "4a", 0.0345, 0.3928, 0.0655], ["O", "4a", 0.1171, 0.2704, 0.9202], ["O", "4a", 0.1484, 0.5135, 0.7617], ["O", "4a", 0.1648, 0.1049, 0.5673], ["O", "4a", 0.21, -0.0153, 0.278], ["O", "4a", 0.3097, 0.3055, 0.4211], ["O", "4a", 0.3483, 0.4545, 0.0651], ["O", "4a", 0.4247, 0.3168, 0.261]], "relaxed_in": "r²SCAN+rVV10", "starting_structure": "a measured one from the Crystallography Open Database"}}, "values": {"exfoliation_energy_meV_per_Å2": 34.2, "exfoliation_energy_meV_per_atom": 46, "exfoliation_energy_without_relaxing_the_layer_meV_per_Å2": 48.2, "layer_band_gap_eV": 5.11, "layer_gap_is_direct": false, "layer_least_direct_gap_eV": 5.22, "layer_valence_top_at": "M", "layer_conduction_bottom_at": "Γ", "layer_ionisation_energy_eV": [8.66, 5.68], "layer_electron_affinity_eV": [3.56, 0.57], "layer_step_in_vacuum_level_eV": 2.99, "layer_magnetic_order": "none", "layer_thickness_between_outermost_nuclei_Å": 5.26, "layer_strain_when_freed_percent": {"least": -0.2, "greatest": 0.2}, "layer_spacing_in_the_crystal_Å": 7.13, "shortest_contact_between_layers_Å": 1.93}, "ground_state": {"method": "r²SCAN+rVV10", "program": "dft", "energy_above_hull_meV_per_atom": 9, "magnetic_order": "none"}, "notes_on_the_results": {"notes": ["Where the edges lie is less sure than the gap, since other valleys may come close.", "The layer's gap in HSE06 isn't given, since that is set up only for a layer with a gap of its own whose two faces' vacuum levels differ by under 0.5 eV.", "The free layer's field may be why its gap is narrower than the crystal's. Its two edges would then lie towards opposite faces, and light might be only weakly absorbed between them. Neither was calculated."]}, "run_times": {"this_property": ["r²SCAN+rVV10 single point, 13 runs (34 atoms, 50 k-points): 9 to 13 s each on 16 vCPUs (AMD EPYC), summing to 2.4 min.", "r²SCAN+rVV10 single point, 2 runs (17 atoms, 25 k-points, cell with vacuum): 11 to 14 s each on 4 vCPUs (AMD EPYC).", "r²SCAN+rVV10 relaxation in a fixed cell, 10 runs: from 9 s (17 atoms, 25 k-points, cell with vacuum, 6 steps) to 27 s (34 atoms, 50 k-points, 8 steps) on 16 vCPUs (AMD EPYC), summing to 2.8 min.", "r²SCAN+rVV10 single point with band energies, 2 runs (17 atoms, 25 k-points, cell with vacuum): 7 s (bands at 13 k-points) and 8 s (bands at 43 k-points) on 16 vCPUs (AMD EPYC).", "Together these used 89 vCPU-minutes."]}}